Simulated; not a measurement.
{"formula": "La2Mg12Ag5", "space_group": "R-3m", "property": "relaxed structure and formation energy", "method": {"name": "r²SCAN", "program": "dft", "known_error": "On alloys and other crystals with few anions or none in our tests, it missed measured formation enthalpies by 0.05 eV per atom and volumes by 1.5% on average. Its competing phases and elements may have used any of our builds. Put on one zero, their energies agreed within 0.13 meV per atom in nine of ten, but about one magnetic run in fifty ended in another state."}, "notes": ["A learned potential took the relaxation's first steps, and DFT finished it. No distortion of lower symmetry was looked for, except any that an order of spins or orbitals brings, so the crystal may be unstable against one.", "The hull is built from a list of measured and predicted phases of these elements, in the same method. Most of those were relaxed by a learned potential and then loosely by DFT, which in a few left the potential's cell as it was.", "In our tests the cohesive energies of 22 transition metals missed by 0.4 eV per atom on average, and a compound carries its elements' errors in proportion.", "The states at the Fermi level are averaged over about 0.1 eV.", "A label such as Mg1 counts that element's sites, in the structure's order.", "The formation energy is relative to double hcp La, hcp Mg and fcc Ag.", "Our list of phases has no other structure of this formula, so none was compared."], "values": {"formation_energy_eV_per_atom": -0.161, "energy_above_hull_meV_per_atom": 28, "cohesive_energy_eV_per_atom": 2.41, "band_gap_eV": 0.0, "states_at_fermi_level_per_eV_per_atom": 0.53, "unenhanced_sommerfeld_coefficient_mJ_per_K2_per_mol_of_atoms": 1.26, "density_g_per_cm3": 4.35, "volume_Å3_per_atom": 22.27, "magnetic_order": "none", "dimensions_of_bonding": 3, "is_polar": false, "nearest_neighbours_Å": {"Mg–Ag": 2.83, "Ag–Ag": 2.91, "La–Ag": 3.54}, "neighbours": {"La": "4 Ag (1 at 3.54 and 3 at 3.84 Å) and 15 Mg at 3.56 to 3.97 Å", "Mg1": "4 Ag (2 at 2.87 and 2 at 3.25 Å), 6 Mg (2 at 2.90, 2 at 3.05 and 2 at 3.06 Å) and 2 La at 3.56 Å [distorted icosahedron]", "Mg2": "3 Ag (2 at 2.83 and 1 at 3.00 Å), 6 Mg (2 at 3.05 and 4 at 3.06 Å) and 3 La (1 at 3.59, 1 at 3.70 and 1 at 3.97 Å)", "Ag1": "4 Ag (1 at 2.91 and 3 at 3.05 Å), 9 Mg (3 at 3.00 and 6 at 3.25 Å) and 1 La at 3.54 Å", "Ag2": "8 Mg (4 at 2.83 and 4 at 2.87 Å), 2 Ag at 3.05 Å and 2 La at 3.84 Å [icosahedron]"}, "lowest_mixture_of_other_formulas": [{"formula": "LaMg9Ag3", "space_group": "C2/m", "share_of_atoms": 0.456, "formation_energy_eV_per_atom": -0.167, "structure_is_from": "Alexandria"}, {"formula": "LaMg4Ag2", "space_group": "P4_2/mnm", "share_of_atoms": 0.43, "formation_energy_eV_per_atom": -0.213, "structure_is_from": "Alexandria"}, {"formula": "LaMg8Ag4", "space_group": "I4/mmm", "share_of_atoms": 0.114, "formation_energy_eV_per_atom": -0.188, "structure_is_from": "Alexandria"}], "energy_above_that_mixture_meV_per_atom": 28}, "structure": {"cell": {"a": 9.99, "c": 14.69}, "sites": [["La", "6c", 0, 0, 0.3397], ["Mg", "18f", 0.2905, 0, 0], ["Mg", "18h", 0.1586, 0.8414, 0.182], ["Ag", "6c", 0, 0, 0.099], ["Ag", "9d", 0.5, 0, 0.5]], "relaxed_in": "r²SCAN", "before_relaxation": {"source": "a calculated one from the Alexandria database", "space_group": "R-3m", "cell": {"a": 10.025, "c": 14.782}, "sites": [["La", "6c", 0, 0, 0.3392], ["Mg", "18f", 0.2924, 0, 0], ["Mg", "18h", 0.1591, 0.8409, 0.1822], ["Ag", "6c", 0, 0, 0.0997], ["Ag", "9d", 0.5, 0, 0.5]]}}, "notes_on_the_results": {"notes": ["No lower state came from starting with parallel or opposed spins."]}, "run_times": {"relaxation_and_ground_state": ["The learned potential PET-MAD, first guess at the structure, which DFT may not use (19 atoms): 14 s on 4 vCPUs (Intel Xeon).", "r²SCAN single point, 4 runs (19 atoms): from 16 s (108 k-points, light settings) to 59 s (3×3×3 k-mesh, spin-polarised) on 4 vCPUs (Intel Xeon), summing to 2.1 min.", "r²SCAN single point, 8 runs: from 7 s (19 atoms, 108 k-points, spin-polarised, light settings) to 55 s (38 atoms, 64 k-points, spin-polarised, light settings) on 16 vCPUs, summing to 2.5 min.", "r²SCAN relaxation, 2 runs (19 atoms): 10 s (108 k-points, 5 steps) and 13 s (200 k-points, 4 steps) on 16 vCPUs (AMD EPYC).", "r²SCAN single point with band energies (19 atoms, 112 k-points, bands at 101 k-points): 17 s on 16 vCPUs (AMD EPYC).", "Together these used 61 vCPU-minutes."]}}